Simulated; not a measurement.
{"formula": "NaScCl4", "space_group": "Pbcn", "property": "lattice thermal conductivity", "of": {"temperature_K": 600}, "method": {"name": "the phonons' Boltzmann equation with three-phonon, four-phonon and isotope scattering, and wave-like tunnelling between branches, on forces from r²SCAN+rVV10", "program": "The DFT code, phono3py 4.13 and FourPhonon 1.3, with our own scripts for the force constants", "known_error": "In our tests near 300 K, some in PBEsol, crystals that were too anharmonic for this method or had imaginary modes came out at 0.3 to 4 times the measured value."}, "notes": ["An element's sites are numbered in the order in which the structure lists them.", "Wavevectors q are in the reciprocal axes of the conventional cell.", "The remaining notes are on the crystal's structure and ground state.", "The gap of a halide in r²SCAN+rVV10 is typically 25 to 35% too narrow, by our tests."], "caution": "Some of these results are doubtful; see the notes after them.", "structure": {"cell": {"a": 6.092, "b": 15.35, "c": 6.347}, "sites": [["Na", "4c", 0, 0.1797, 0.25], ["Sc", "4c", 0, 0.4289, 0.25], ["Cl", "8d", 0.2298, 0.4498, 0.574], ["Cl", "8d", 0.239, 0.3205, 0.1038]], "relaxed_in": "r²SCAN+rVV10", "starting_structure": "a measured one from the Crystallography Open Database"}, "values": {"conductivity_W_per_m_K": null}, "ground_state": {"method": "r²SCAN+rVV10", "program": "dft", "energy_above_hull_meV_per_atom": 1, "magnetic_order": "none"}, "notes_on_the_results": {"notes": ["The conductivity isn't settled, since in displacements as large as thermal motion's at 600 K the cubic forces are 32.0% of the harmonic ones, and we trust force constants of the lattice at rest only up to 30%. The fitted force constants give no imaginary phonon.", "Its phonons' widths are on average 12.6% of their frequencies, where we trust this perturbation theory only up to 8%. Without four-phonon scattering, whose calculated rates are unsure once they are so high, the mean width would be 8.1%. The solution itself came to 0.63 W/(m K), as a mean over directions. That and the figures below may be far off, and count as no values. In our tests, crystals that were too anharmonic mostly came out at 0.4 to 0.9 times their measured conductivities, but CuI at 4 times. The force constants were fitted to the forces in 58 randomly displaced supercells, with Born charges found by perturbation theory with r²SCAN.", "By direction, the solution came to 0.53 W/(m K) along a, 0.58 along b and 0.78 along c.", "The heat capacity is 1.64 MJ/(m³ K). In displacements as large as classical thermal motion's, the cubic forces are 32% of the harmonic ones. The strongest bonds set that figure, which says little of a loosely held atom. Over all the modes, most of which carry little heat, the phonons' widths are on average 12.6% of their frequencies, and would be 8.1% without four-phonon scattering. Four-phonon collisions make 26% of the scattering of those that carry the heat.", "Half of the heat is carried by phonons below 39 cm⁻¹, and nine tenths below 170, in a spectrum that reaches 386 and whose widest gap runs from 234 to 263. Half is carried by free paths of over 3.2 nm, in modes that hold 1.2% of the heat capacity. Half is carried by phonons that are faster than 1.6 km/s, and half by those that live longer than 1.8 ps. These medians follow whichever modes still carry the heat, so more scattering can raise them.", "By frequency, in steps of 50 cm⁻¹ from zero, the shares of the heat are 61, 17, 9, 4, 1, 2 and 3%, with 2% above 350. By branch, counted from the lowest at each wavevector, the first 6 carry 17, 21, 11, 6, 9 and 2%, and the other 66 together 34%.", "These are the 8 modes with the largest shares of the heat on this mesh of 243 wavevectors, each with its number of equivalent wavevectors, its frequency, speed and lifetime, and their joint share: branch 2 at q = (0, 0, 1/9), ×2, 14 cm⁻¹, 2.3 km/s, 17 ps, 3.1%; branch 3 at q = (0, 0, 1/9), ×2, 26 cm⁻¹, 3.9 km/s, 5.8 ps, 3.0%; branch 5 at q = (0, 1/3, 1/9), ×4, 39 cm⁻¹, 3.7 km/s, 2.6 ps, 2.6%; branch 2 at q = (0, 1/3, 0), ×2, 16 cm⁻¹, 2.2 km/s, 10 ps, 2.4%; branch 3 at q = (1/9, 0, 0), ×2, 21 cm⁻¹, 3.3 km/s, 6.0 ps, 2.4%; branch 4 at q = (0, 1/3, 0), ×2, 30 cm⁻¹, 3.9 km/s, 2.8 ps, 2.1%; branch 2 at q = (1/9, 0, 1/9), ×4, 17 cm⁻¹, 2.0 km/s, 7.8 ps, 2.1%; branch 5 at q = (1/9, 1/3, 1/9), ×8, 42 cm⁻¹, 2.9 km/s, 1.8 ps, 1.9%. The modes nearest Γ also stand for the longer waves that the mesh misses, so their shares, and those of the lowest frequencies, depend on the mesh. The four-phonon rates are sampled at random, so the lifetime and share of a mode that is scattered mostly that way can be far off.", "It would be 17% higher without four-phonon scattering, the same with one isotope of each element, and the same by relaxation times, which treat every collision as resisting the flow. Tunnelling between modes gives 57% of it, or 0.36 W/(m K), which is left out of the shares of the heat above. Our own correction for the longest sound waves, which phono3py's mesh samples poorly, gives 6% of the conductivity. In grains of 100 nm, whose walls scatter every phonon, it is 0.61 W/(m K), or 97% as much. That includes 0.36 W/(m K) of tunnelling, which was calculated again with the walls' scattering added to the modes' widths. Of the heat in those grains, tunnelling aside, half is carried below 42 cm⁻¹ and nine tenths below 179, and the lowest three branches carry 46%. With tunnelling, the conductivity within such a grain is 0.51 W/(m K) along a, 0.57 along b and 0.76 along c. Tunnelling isn't calculated again for the mean values without four-phonon scattering and with one isotope of each element, but is held at 0.36 W/(m K).", "By the fitted force constants, the lowest optical mode at Γ is 32 cm⁻¹, moving the atoms mostly along a, with 77% of its kinetic energy on Cl (54% on Cl1 and 23% on Cl2) and 21% on Sc; and the lowest mode of the waves that double the cell, at q = (0, 1/2, 0), is 21 cm⁻¹, moving the atoms mostly along a, with 71% of its kinetic energy on Cl (38% on Cl1 and 32% on Cl2) and 21% on Sc. Under 40 cm⁻¹ the fit can be off by tens of cm⁻¹, and can hide a weak instability. A mode can be low because its atoms are heavy, so these shares needn't show which atom is held most loosely.", "At 600 K its phonons are strongly damped. Heat then also shifts their frequencies, which is left out, and can change the value by a third or more.", "A separate calculation of its harmonic spectrum, by frozen waves, found no imaginary mode at its own wavevectors.", "The remaining notes are on the crystal's structure and ground state.", "Learned potentials relaxed some other structures of this formula and put them higher, and DFT didn't calculate them, so one may still be lower."]}, "run_times": {"this_property": ["Drawing of randomly displaced supercells: 2 s on 4 vCPUs (AMD EPYC).", "r²SCAN+rVV10 single point, 62 runs: from 7 s (72 atoms, 2 k-points) to 29 s (120 atoms, 4 k-points) on 16 vCPUs, summing to 16 min.", "r²SCAN DFPT permittivity and Born charges with their ground state (24 atoms, 18 k-points, further k-points of its own for the field's response): 19 s on 16 vCPUs (AMD EPYC).", "phono3py and FourPhonon, phonon Boltzmann transport with three-phonon scattering and randomly sampled four-phonon processes, after a fit of force constants to given forces (24 atoms, 243 three-phonon q-points): 6.7 min on 16 vCPUs (AMD EPYC).", "Together these used 6.0 vCPU-hours."]}}